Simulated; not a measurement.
{"formula": "Ba3Ag2Au", "space_group": "Cmmm", "property": "relaxed structure and formation energy", "method": {"name": "r²SCAN", "program": "dft", "known_error": "On alloys and other crystals with few anions or none in our tests, it missed measured formation enthalpies by 0.05 eV per atom and volumes by 1.5% on average. Its competing phases and elements may have used any of our builds. Put on one zero, their energies agreed within 0.13 meV per atom in nine of ten, but about one magnetic run in fifty ended in another state."}, "notes": ["A learned potential took the relaxation's first steps, and DFT finished it. No distortion of lower symmetry was looked for, except any that an order of spins or orbitals brings, so the crystal may be unstable against one.", "The values with spin–orbit coupling rest on a further run, with no atom moved. All the others leave it out.", "The hull is built from a list of measured and predicted phases of these elements, in the same method. Most of those were relaxed by a learned potential and then loosely by DFT, which in a few left the potential's cell as it was.", "In our tests the cohesive energies of 22 transition metals missed by 0.4 eV per atom on average, and a compound carries its elements' errors in proportion.", "The states at the Fermi level are averaged over about 0.1 eV.", "A label such as Ba1 counts that element's sites, in the structure's order.", "The formation energy is relative to bcc Ba, fcc Ag and fcc Au.", "Our list of phases has no other structure of this formula, so none was compared."], "structure": {"cell": {"a": 5.709, "b": 17.189, "c": 8.11}, "sites": [["Ba", "4k", 0, 0, 0.2535], ["Ba", "8n", 0, 0.3308, 0.2581], ["Ag", "2b", 0.5, 0, 0], ["Ag", "2c", 0.5, 0, 0.5], ["Ag", "4i", 0, 0.1672, 0], ["Au", "4j", 0, 0.1626, 0.5]], "relaxed_in": "r²SCAN", "before_relaxation": {"source": "a calculated one from the Alexandria database", "space_group": "Cmmm", "cell": {"a": 5.772, "b": 17.288, "c": 8.24}, "sites": [["Ba", "4k", 0, 0, 0.2544], ["Ba", "8n", 0, 0.3309, 0.2578], ["Ag", "2b", 0.5, 0, 0], ["Ag", "2c", 0.5, 0, 0.5], ["Ag", "4i", 0, 0.1667, 0], ["Au", "4j", 0, 0.1631, 0.5]]}}, "values": {"formation_energy_eV_per_atom": -0.407, "energy_above_hull_meV_per_atom": 35, "cohesive_energy_eV_per_atom": 2.95, "band_gap_eV": 0.0, "states_at_fermi_level_per_eV_per_atom": 0.92, "unenhanced_sommerfeld_coefficient_mJ_per_K2_per_mol_of_atoms": 2.16, "density_g_per_cm3": 6.88, "volume_Å3_per_atom": 33.16, "magnetic_order": "none", "formation_energy_with_spin_orbit_eV_per_atom": -0.405, "band_gap_with_spin_orbit_eV": 0.0, "states_at_fermi_level_with_spin_orbit_per_eV_per_atom": 0.87, "dimensions_of_bonding": 3, "is_polar": false, "nearest_neighbours_Å": {"Ba–Au": 3.44, "Ba–Ag": 3.48}, "neighbours": {"Ba1": "2 Au at 3.44 Å, 6 Ag (2 at 3.48, 2 at 3.52 and 2 at 3.53 Å) and 6 Ba (1 at 4.00, 4 at 4.08 and 1 at 4.11 Å)", "Ba2": "3 Au (2 at 3.47 and 1 at 3.49 Å), 5 Ag (2 at 3.51, 2 at 3.54 and 1 at 3.58 Å) and 6 Ba at 3.92 to 4.19 Å", "Ag1": "8 Ba (4 at 3.52 and 4 at 3.58 Å)", "Ag2": "8 Ba (4 at 3.48 and 4 at 3.51 Å)", "Ag3": "8 Ba (2 at 3.51, 2 at 3.53 and 4 at 3.54 Å)", "Au": "8 Ba (2 at 3.44, 4 at 3.47 and 2 at 3.49 Å)"}, "shortest_distances_of_other_pairs_Å": {"Ag–Au": 3.99}, "lowest_mixture_of_other_formulas": [{"formula": "Ba4Ag3Au", "space_group": "Pm", "share_of_atoms": 0.667, "formation_energy_eV_per_atom": -0.398, "structure_is_from": "OQMD"}, {"formula": "Ba2AgAu", "space_group": "Pmc2_1", "share_of_atoms": 0.333, "formation_energy_eV_per_atom": -0.529, "structure_is_from": "OQMD"}], "energy_above_that_mixture_meV_per_atom": 35}, "notes_on_the_results": {"notes": ["No lower state came from starting with parallel spins."]}, "run_times": {"relaxation_and_ground_state": ["The learned potential PET-MAD, first guess at the structure, which DFT may not use (12 atoms): 10 s on 4 vCPUs (AMD EPYC).", "r²SCAN single point, 4 runs (12 atoms): from 23 s (72 k-points, light settings) to 53 s (24 k-points, spin-polarised) on 4 vCPUs (Intel Xeon), summing to 2.7 min.", "r²SCAN single point (12 atoms, 216 k-points): 8 s on 16 vCPUs (AMD EPYC).", "r²SCAN relaxation (12 atoms, 120 k-points, 4 steps): 25 s on 16 vCPUs (Intel Xeon).", "r²SCAN single point with band energies (12 atoms, 144 k-points, bands at 118 k-points): 35 s on 16 vCPUs (Intel Xeon).", "r²SCAN single point with density of states (12 atoms, 48 k-points, 384-point k-mesh for the density of states): 8 s on 16 vCPUs (AMD EPYC).", "r²SCAN+SOC single point with density of states (12 atoms, 48 k-points, 384-point k-mesh for the density of states): 30 s on 16 vCPUs (AMD EPYC).", "Together these used 40 vCPU-minutes."]}}